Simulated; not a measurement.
{"formula": "C12H14N2", "space_group": "P2_1", "property": "band gap", "method": {"name": "HSE06, without phonons or spin–orbit coupling, but for the values that name the coupling", "program": "dft", "known_error": "In our tests on crystals of molecules or rare-gas atoms, HSE06's gap was 2 to 4.6 eV narrower than our G₀W₀'s and 3.8 narrower than one measured band gap, though 0.3 above one edge of absorption."}, "notes": ["HSE06's band edges were sought on its k-mesh, at points where the ground state's bands lie at or near their edges, and where its own levels pointed to a narrower gap. So a place that symmetry doesn't fix is usually taken from those bands, and is only rough.", "Coordinates of k are in the reciprocal axes of the conventional cell."], "structure": {"cell": {"a": 6.186, "b": 5.281, "c": 15.204, "beta": 98.57}, "sites": [["C", "2a", 0.0522, -0.0181, 0.2061], ["C", "2a", 0.0606, 0.6974, 0.8444], ["C", "2a", 0.1532, 0.1811, 0.5671], ["C", "2a", 0.1746, 0, 0.6341], ["C", "2a", 0.2545, 0.8199, 0.8301], ["C", "2a", 0.2888, 0.0059, 0.8953], ["C", "2a", 0.3333, 0.3245, 0.5523], ["C", "2a", 0.3759, 0.9589, 0.6874], ["C", "2a", 0.3972, 0.7651, 0.7612], ["C", "2a", 0.4449, 0.603, 0.3282], ["C", "2a", 0.4697, 0.1902, 0.9168], ["C", "2a", 0.4658, 0.7851, 0.3952], ["H", "2a", -0.0036, 0.211, 0.526], ["H", "2a", 0.0336, 0.8888, 0.6457], ["H", "2a", 0.0641, 0.3396, 0.7778], ["H", "2a", 0.0966, 0.098, 0.9965], ["H", "2a", 0.1656, 0.8907, 0.1676], ["H", "2a", 0.1462, 0.0447, 0.269], ["H", "2a", 0.288, 0.5726, 0.2869], ["H", "2a", 0.3185, 0.4655, 0.5001], ["H", "2a", 0.3256, 0.8971, 0.4068], ["H", "2a", 0.3575, 0.5775, 0.7324], ["H", "2a", 0.3742, 0.601, 0.0902], ["H", "2a", 0.449, 0.3557, 0.8732], ["H", "2a", 0.4318, 0.2581, 0.2073], ["H", "2a", 0.4786, 0.2563, 0.9852], ["N", "2a", 0.0192, 0.3007, 0.0866], ["N", "2a", 0.1227, 0.9878, 0.9429]], "relaxed_in": "r²SCAN+rVV10", "starting_structure": "a measured one from the Crystallography Open Database"}, "values": {"band_gap_eV": 4.66, "gap_type": "indirect", "valence_top_at": "near k = (0, 0.43, 0)", "conduction_bottom_at": "zone-boundary point k = (0.5, 0, −0.5)", "least_direct_gap_eV": 4.94, "least_direct_gap_at": "Γ", "band_gap_with_spin_orbit_eV": 4.66}, "ground_state": {"method": "r²SCAN+rVV10", "program": "dft", "energy_above_hull_meV_per_atom": 142, "band_gap_eV": 3.83, "magnetic_order": "none"}, "notes_on_the_results": {"notes": ["Spin–orbit coupling doesn't change the gap in r²SCAN on this structure, and so is taken not to change HSE06's.", "The remaining notes are on the crystal's structure and ground state.", "Its volume ends 6% smaller than in the measured structure from which it began. The calculation leaves out thermal and zero-point expansion."]}, "run_times": {"this_property": ["HSE06 single point with band energies (56 atoms, 12 k-points, bands at 7 k-points): 26 s on 16 vCPUs (AMD EPYC).", "r²SCAN single point, 2 runs (56 atoms): 9 s (24 k-points) and 17 s (80 k-points) on 16 vCPUs (AMD EPYC).", "r²SCAN single point with band energies, 3 runs (56 atoms, 24 k-points): from 10 s (bands at 9 k-points) to 33 s (bands at 57 k-points) on 16 vCPUs, summing to 61 s.", "r²SCAN+SOC single point with band energies (56 atoms, 24 k-points, with a search for the band edges over many further k-points): 83 s on 16 vCPUs (AMD EPYC).", "Together these used 52 vCPU-minutes.", "Of these, the runs added for a study of the band edges with spin–orbit coupling (methods run: r²SCAN, r²SCAN+SOC) used 45 vCPU-minutes.", "A calculation may also rest on runs that weren't added for it."]}}